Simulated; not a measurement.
{"formula": "UCo4Sn", "space_group": "F-43m", "property": "phonon-limited electrical resistivity", "method": {"name": "An attempt at harmonic phonons and their coupling to the electrons by linear response in r²SCAN, without spin–orbit coupling", "program": "dft", "known_error": "In our tests, several metals that have been made had an imaginary phonon in PBEsol, and of the 48 that didn't, three had one in r²SCAN. None of those had U or a heavier element."}, "notes": ["The run wasn't on the structure given, but on the one to which it relaxes again in r²SCAN without moments.", "The remaining notes are on the crystal's structure and ground state.", "r²SCAN puts the magnetic metals Cr, Fe and Co too low in energy beside many of their compounds, so one that has been made can seem unstable, most of all where that element is among its competing phases.", "A partly filled 5f shell has several states in r²SCAN, and a calculation can end in one that is up to 0.1 eV per atom above the lowest, with another gap and another ranking of the magnetic orders. In our tests, r²SCAN's volumes for metals with moments on uranium ran from 4% too small to 7% too large.", "DFT can miss strong correlation in the 5f bands of uranium, so the real states at the Fermi level may be quite different.", "r²SCAN can give a metal moments that are too large, or that the real one lacks, and can choose the wrong order."], "caution": "The crystal's structure or ground state is in some doubt; see the notes after the results.", "structure": {"cell": {"a": 7.051}, "sites": [["U", "4a", 0, 0, 0], ["Co", "16e", 0.6255, 0.6255, 0.6255], ["Sn", "4c", 0.25, 0.25, 0.25]], "relaxed_in": "r²SCAN", "starting_structure": "a calculated one from the Materials Project"}, "values": {"resistivity_300K_microohm_cm": null}, "ground_state": {"method": "r²SCAN", "program": "dft", "energy_above_hull_meV_per_atom": 98, "magnetic_order": "ferrimagnetic"}, "notes_on_the_results": {"notes": ["No value is given. The ground state has moments, which a run in PBEsol didn't keep, and this calculation is of the crystal without them. r²SCAN treats the f electrons of U as ordinary band electrons, which is wrong where they are nearly localised.", "In r²SCAN it has an imaginary harmonic phonon, of 8.6i meV at Γ. The crystal may distort, or be held by its atoms' own motion, or the functional may be wrong. Over the three modes of that frequency, Co has 100% of the atoms' mean square displacement. Of the mean square motion between Co and its nearest neighbours (Co), nearly all is across the bonds.", "The remaining notes are on the crystal's structure and ground state.", "The ground state's moments on uranium are the spins alone, without the orbital moments that spin–orbit coupling brings. The real moments on uranium, and their order, may be quite different, and in many such metals they vanish."]}, "run_times": {"this_property": ["r²SCAN single point, 2 runs (6 atoms): 8 s (5×5×5 k-mesh) and 14 s (10×10×10 k-mesh) on 4 vCPUs (Intel Xeon).", "r²SCAN relaxation (6 atoms, 432 k-points, 8 steps): 39 s on 4 vCPUs (Intel Xeon).", "r²SCAN DFPT electron–phonon coupling with its ground state, Boltzmann resistivity and Eliashberg equations, stopped early after an imaginary phonon (6 atoms, 432 k-points, 16-point q-mesh): 4.1 min on 16 vCPUs (Intel Xeon).", "Together these used 70 vCPU-minutes."]}}